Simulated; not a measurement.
{"formula": "ZnMoF6", "space_group": "C2/m", "property": "relaxed structure and formation energy", "method": {"name": "r²SCAN+U (U = 2.7 eV on Mo)", "program": "dft", "known_error": "On oxides and halides with a U in our tests, it missed measured formation enthalpies by 0.03 eV per atom and volumes by 1% on average. Its competing phases and elements may have used one too. Put on one zero, their energies agreed within 0.13 meV per atom in nine of ten, but about one magnetic run in fifty ended in another state."}, "notes": ["A learned potential took the relaxation's first steps, and DFT finished it. No distortion of lower symmetry was looked for, except any that an order of spins or orbitals brings, so the crystal may be unstable against one.", "The hull is built from a list of measured and predicted phases of these elements, in the same method. Most of those were relaxed by a learned potential and then loosely by DFT, which in a few left the potential's cell as it was.", "The energies of the metals with a U, and of O₂, F₂ and Cl₂, each have a shift that is fitted to measured formation enthalpies.", "In our tests on fluorides of Cr and Co, the method favoured the metal's higher valence by about 0.2 eV per metal atom, which bears on the energy above the hull.", "A label such as F1 counts that element's sites, in the structure's order.", "The formation energy is relative to hcp Zn, Mo's fitted energy and F₂'s fitted energy.", "The gap in r²SCAN+U may be too narrow, but a U on Mo or W can also open a gap in a crystal that is really a metal.", "r²SCAN+U can choose the wrong magnetic order, or give one to a crystal that really has none.", "With a U, an order of the d orbitals can distort a crystal far more than it really does."], "caution": "Some of these results are doubtful; see the notes after them.", "values": {"formation_energy_eV_per_atom": -2.682, "energy_above_hull_meV_per_atom": 0, "band_gap_eV": 1.87, "gap_is_direct": true, "least_direct_gap_eV": 1.87, "density_g_per_cm3": 4.02, "volume_Å3_per_atom": 14.22, "magnetic_order": "ferromagnetic", "kind_of_order_is_decided_in_this_method": false, "net_moment_μB_per_formula_unit": 2.0, "dimensions_of_bonding": 3, "is_polar": false, "nearest_neighbours_Å": {"Mo–F": 1.94, "Zn–F": 1.97}, "neighbours": {"Zn": "6 F (2 at 1.97 and 4 at 2.04 Å) [ZnF₆ octahedron]", "Mo": "6 F (4 at 1.94 and 2 at 2.02 Å) [MoF₆ octahedron]", "F1": "1 Zn at 1.97 Å and 1 Mo at 2.02 Å (Zn–F–Mo 143°)", "F2": "1 Mo at 1.94 Å and 1 Zn at 2.04 Å (Mo–F–Zn 154°)"}, "shortest_distances_of_other_pairs_Å": {"Zn–Mo": 3.78}, "lowest_mixture_of_other_formulas": [{"formula": "ZnMo2F12", "space_group": "P-1", "share_of_atoms": 0.469, "formation_energy_eV_per_atom": -2.623, "structure_is_by_analogy": true}, {"formula": "ZnF2", "space_group": "P4_2/mnm", "share_of_atoms": 0.281, "formation_energy_eV_per_atom": -2.605, "structure_is_from": "the Materials Project"}, {"formula": "MoF3", "space_group": "R-3c", "share_of_atoms": 0.25, "formation_energy_eV_per_atom": -2.795, "structure_is_from": "the Materials Project"}], "energy_above_that_mixture_meV_per_atom": -21}, "structure": {"cell": {"a": 9.192, "b": 5.623, "c": 5.355, "beta": 124.73}, "sites": [["Zn", "2a", 0, 0, 0], ["Mo", "2d", 0, 0.5, 0.5], ["F", "4i", 0.248, 0, 0.1296], ["F", "8j", 0.0586, 0.2558, 0.3147]], "relaxed_in": "r²SCAN+U (U = 2.7 eV on Mo)", "before_relaxation": {"source": "a calculated one from the Open Quantum Materials Database", "space_group": "Fm-3m", "cell": {"a": 7.862}, "sites": [["Zn", "4a", 0, 0, 0], ["Mo", "4b", 0.5, 0.5, 0.5], ["F", "24e", 0.2515, 0, 0]]}}, "notes_on_the_results": {"notes": ["The lowest orders that were compared lie within 1 meV per magnetic atom of each other, so in this method the crystal would order only below about 10 K, if at all, unless other pairs of spins couple more strongly.", "The crystal's relaxation moved far from the starting structure.", "The crystal's relaxation began in space group Fm-3m with 8 atoms in the primitive cell, and didn't keep that symmetry.", "Through its 6 F, Zn shares corners with 6 Mo. Through its 6 F, Mo shares corners with 6 Zn.", "Another structure of this formula, one from the Materials Project in space group R-3, lies 4 meV per atom below the crystal, which counts as a tie, and its volume is about 8% smaller.", "The magnetic order is undecided, since the lowest states are too close to rank with confidence.", "The gap depends on the order: in r²SCAN+U and on the same k-points, another state, with opposed spins and no net moment, has a gap that is 0.15 eV wider.", "Occupations of the d shells' natural orbitals, out of 1 for each spin, with U = 2.7 eV on Mo: Mo, majority 0.97 × 2, 0.30, 0.27, 0.22 and minority 0.27, 0.25, 0.18, 0.14 × 2.", "The electrons with a U may settle in several states, and this is the lowest that a search found in this cell. The orbitals with a U have less symmetry than the starting structure, and the atoms were free to follow.", "The band gap is direct, at the zone-boundary point k = (1, 0, 0). Both edges of the gap belong to the majority spin. Here k is in the reciprocal axes of the conventional cell."]}, "run_times": {"relaxation_and_ground_state": ["The learned potential PET-MAD, first guess at the structure, which DFT may not use (8 atoms): 11 s on 4 vCPUs (Intel Xeon).", "r²SCAN+U single point, 2 runs (8 atoms, 4×4×4 k-mesh, spin-polarised): 8 to 11 s each on 4 vCPUs (AMD EPYC).", "r²SCAN+U search for the lowest filling of the orbitals, 3 runs (8 atoms, 3×3×3 k-mesh, spin-polarised, light settings): 5 to 41 s each on 4 vCPUs (AMD EPYC), summing to 73 s.", "r²SCAN+U single point, 20 runs: from 5 s (8 atoms, 48 k-points, spin-polarised, light settings) to 17 s (8 atoms, 4×4×4 k-mesh, spin-polarised) on 4 vCPUs (AMD EPYC), summing to 3.7 min.", "r²SCAN+U single point, 3 runs (spin-polarised): from 8 s (8 atoms, 7×7×7 k-mesh) to 19 s (16 atoms, 192 k-points) on 16 vCPUs (AMD EPYC), summing to 35 s.", "r²SCAN+U relaxation, 3 runs (8 atoms, 4×4×4 k-mesh, spin-polarised): from 13 s (4 steps) to 42 s (17 steps) on 4 vCPUs (AMD EPYC), summing to 77 s.", "r²SCAN+U single point with band energies, 2 runs (8 atoms, 384 k-points, spin-polarised): 10 s (bands at 5 k-points) and 13 s (bands at 150 k-points) on 16 vCPUs (AMD EPYC).", "Together these used 42 vCPU-minutes."]}}